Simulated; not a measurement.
{"formula": "LaAuO", "space_group": "P4/nmm", "property": "Seebeck coefficient against doping and temperature", "of": {"carriers": "holes"}, "method": {"name": "Boltzmann equation at a constant relaxation time, on HSE06's bands with spin–orbit coupling, as our own script fitted them to its levels and r²SCAN's", "program": "The DFT code and BoltzTraP2 26.3.1", "known_error": "In our tests on 16 doped crystals with gaps under 1 eV in r²SCAN, it missed 66 measured coefficients by 20 μV/K in the median, and nine in ten by under 70."}, "notes": ["BoltzTraP2 interpolated the bands from 425 k-points that symmetry leaves distinct, and misses further points near the edges by about 1 meV.", "The undoped values hang on the gap, and the coefficient above all on the assumption that electrons and holes have the same relaxation time. At 300 K they hold only for a perfect crystal, since a real one's defects can outnumber so few carriers.", "Each mass is that of one parabolic band with as many holes and the same conductivity or Seebeck coefficient. Those are of the holes alone, and count the undoped crystal's own among them.", "The values without an axis are for grains of all orientations side by side.", "While one sign of carrier conducts, the coefficient depends on how the relaxation time changes with energy, and not on its length. The second set of values has scattering in proportion to the density of states, which in doped crystals missed measurements by more, nearly always falling short, and sometimes had the wrong sign.", "Doping only moves the Fermi level in the static crystal's bands, which is crude at 10²¹ per cm³. Phonon drag and polarons are left out, and whether the crystal can be so doped or so heated isn't calculated."], "caution": "Some of these results are doubtful; see the notes after them.", "structure": {"origin_choice": 2, "cell": {"a": 4.05, "c": 7.562}, "sites": [["La", "2c", 0.25, 0.25, 0.1633], ["Au", "2c", 0.25, 0.25, 0.587], ["O", "2a", 0.75, 0.25, 0]], "relaxed_in": "r²SCAN", "starting_structure": "a calculated one, made by putting other elements into a structure from the Materials Project or the Crystallography Open Database and relaxing it with the learned potential PET-OMat"}, "values": {"net_doping_per_cm3": [1e+18, 1e+19, 1e+20, 1e+21], "seebeck_coefficient_microvolt_per_K": {"300 K": [492, 305, 122, 60], "600 K": [-143, 197, 208, 112], "900 K": [-140, -79, 225, 155]}, "seebeck_coefficient_with_scattering_by_density_of_states_microvolt_per_K": {"300 K": [456, 269, 91, -15], "600 K": [-195, 123, 146, 15], "900 K": [-214, -178, 105, 57]}, "seebeck_coefficient_by_axis_microvolt_per_K": {"a": {"300 K": [476, 342, 156, 98], "600 K": [-362, -64, 277, 167], "900 K": [-251, -218, 217, 210]}, "c": {"300 K": [495, 298, 114, 25], "600 K": [442, 364, 183, 51], "900 K": [361, 345, 231, 76]}}, "conductivity_over_relaxation_time_1e18_per_ohm_m_s": {"300 K": [0.051, 0.5, 4.7, 33], "600 K": [0.52, 0.61, 4.2, 32], "900 K": [2.6, 2.4, 4.2, 32]}, "conductivity_over_relaxation_time_by_axis_1e18_per_ohm_m_s": {"a": {"300 K": [0.012, 0.12, 1.4, 24], "600 K": [0.56, 0.36, 1.7, 26], "900 K": [3.2, 2.8, 2.7, 28]}, "c": {"300 K": [0.13, 1.3, 11, 51], "600 K": [0.42, 1.1, 9.2, 45], "900 K": [1.4, 1.8, 7.1, 39]}}, "undoped_seebeck_coefficient_microvolt_per_K": {"300 K": -266, "600 K": -189, "900 K": -146}, "undoped_seebeck_coefficient_with_scattering_by_density_of_states_microvolt_per_K": {"300 K": -247, "600 K": -233, "900 K": -217}, "undoped_seebeck_coefficient_by_axis_microvolt_per_K": {"a": {"300 K": -658, "600 K": -377, "900 K": -254}, "c": {"300 K": 724, "600 K": 452, "900 K": 363}}, "undoped_conductivity_over_relaxation_time_1e18_per_ohm_m_s": {"300 K": 0.0087, "600 K": 0.54, "900 K": 2.7}, "undoped_conductivity_over_relaxation_time_by_axis_1e18_per_ohm_m_s": {"a": {"300 K": 0.0093, "600 K": 0.63, "900 K": 3.3}, "c": {"300 K": 0.0074, "600 K": 0.37, "900 K": 1.4}}, "undoped_carriers_of_each_sign_per_cm3": {"300 K": 5.5e+16, "600 K": 3.6e+18, "900 K": 1.9e+19}, "fermi_level_below_the_valence_band_top_eV": {"300 K": [-0.09, -0.03, 0.05, 0.26], "600 K": [-0.16, -0.11, 0.02, 0.24], "900 K": [-0.18, -0.16, -0.04, 0.21]}, "conductivity_mass_in_electron_masses": {"300 K": [0.56, 0.56, 0.6, 0.86], "600 K": [0.64, 0.64, 0.67, 0.87], "900 K": [0.73, 0.74, 0.75, 0.89]}, "seebeck_mass_in_electron_masses": {"300 K": [1.1, 1.1, 1.0, 2.1], "600 K": [1.1, 1.1, 1.1, 2.1], "900 K": [1.4, 1.4, 1.5, 2.1]}, "highest_power_factor_over_relaxation_time_1e10_W_per_m_K2_s": {"300 K": 12, "600 K": 41, "900 K": 77}, "doping_at_that_power_factor_per_cm3": {"300 K": 1e+21, "600 K": 1e+21, "900 K": 1e+21}, "seebeck_coefficient_at_that_power_factor_microvolt_per_K": {"300 K": 60, "600 K": 112, "900 K": 155}, "with_a_coefficient_of_at_least_100_microvolt_per_K": {"highest_power_factor_over_relaxation_time_1e10_W_per_m_K2_s": {"300 K": 7.3}, "doping_at_that_power_factor_per_cm3": {"300 K": 6e+19}, "seebeck_coefficient_at_that_power_factor_microvolt_per_K": {"300 K": 155}}, "gap_of_these_bands_eV": 0.34}, "ground_state": {"method": "r²SCAN", "program": "dft", "energy_above_hull_meV_per_atom": 0, "magnetic_order": "none"}, "notes_on_the_results": {"notes": ["The bands are r²SCAN's, corrected by a fit to HSE06's own levels at 42 k-points. Near the edges the fit misses a point that is left out of it by about 5 meV, on average.", "The bands have a gap of 0.34 eV, against a gap of 0.45 eV in r²SCAN with spin–orbit coupling. HSE06 places f bands only roughly, so these results would be unreliable if the narrow f bands of La lay near a band edge, which this calculation doesn't tell.", "Within 0.3 eV of their top, the valence bands have maxima at Γ (one valley) and at a point near k = (0.24, 0.24, 0.5) (4 valleys, 0.22 eV lower). Here k is in the reciprocal axes of the conventional cell. Valleys with a barrier of under 15 meV between them count as one.", "The undoped crystal's own electrons and holes change the coefficient by 10 μV/K or more up to 10¹⁸ per cm³ at 300 K, up to 10¹⁹ at 600 K and up to 10²⁰ at 900 K, and the second set's often at heavier doping and lower temperature too. Those values, of which some even have their sign reversed, hang on the gap, and on giving electrons and holes the same relaxation time.", "The highest power factor is sought among the dopings of 10¹⁷ to 10²¹ per cm³ that give the coefficient the carriers' own sign, and leave the Fermi level within 0.5 eV of the gap. At 300, 600 and 900 K it is still rising at one of those limits. At 300 K its coefficient is under 100 μV/K in size, so the carriers' own conduction of heat would leave a poor thermoelectric.", "The remaining notes are on the crystal's structure and ground state.", "In r²SCAN, a gap as narrow as this crystal's is often half the real one, or less."]}, "run_times": {"this_property": ["r²SCAN+SOC single point with band energies, 5 runs (6 atoms, 150 k-points): from 12 s (bands at 108 k-points) to 28 s (bands at 142 k-points) on 16 vCPUs (Intel Xeon), summing to 84 s.", "r²SCAN+SOC single point with band energies, 2 runs (6 atoms, 150 k-points): 18 s (bands at 5 k-points) and 31 s (bands at 12 k-points) on 4 vCPUs (Intel Xeon).", "Gaussian-process model of a hybrid's correction to the bands, 3 runs: 1 to 2 s each on 4 vCPUs (AMD EPYC), summing to 5 s.", "HSE06+SOC single point with band energies, 2 runs (6 atoms, 75 k-points, light settings): 84 s (bands at 12 k-points) and 89 s (bands at 18 k-points) on 16 vCPUs (Intel Xeon).", "BoltzTraP2, band interpolation and Boltzmann transport (6 atoms, 4 bands, 425 irreducible k-points): 14 s on 4 vCPUs (AMD EPYC).", "BoltzTraP2, band interpolation and search for valleys (6 atoms, 4 bands, 425 irreducible k-points): 13 s on 4 vCPUs (AMD EPYC).", "Together these used 74 vCPU-minutes."]}}